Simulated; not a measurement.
{"formula": "C12H18Al2Cl6S2", "space_group": "C2/c", "property": "point defect", "of": {"defect": "O on Cl's site", "site_is_one_of": [["Cl", "8f", 0.0052, 0.2511, 0.3969], ["Cl", "8f", 0.1742, 0.1346, 0.099], ["Cl", "8f", 0.2298, 0.329, 0.3543]]}, "method": {"name": "r²SCAN+rVV10 supercell at one k-point, searched from several starting structures in PBEsol, corrected for its size, and set against HSE06's band edges", "program": "VASP 6.6.1, with our DFT code for the band edges and the permittivity, and pydefect 0.10.1 for the correction", "known_error": "Twenty-four acceptors' levels were 0.26 eV from measured ones on average, and mostly too deep; formation energies were 0.5 eV off for Schottky and Frenkel pairs, nearly all in halides, and a like calculation of neutral oxygen vacancies was 0.8 eV off."}, "notes": ["Charges from +1 to −1 were calculated, in a supercell of 80 atoms whose images lie 10.6 Å apart. There, at one mean-value k-point, away from Γ, VASP relaxed 13 defect structures with PBEsol, and then, with r²SCAN+rVV10, the best at each charge that the defect held. A relaxation stops, often at its first step in the second functional, once it is predicted to gain under 4 meV more in the first or 8 meV in the second, and that gain is counted. One that runs out of steps may have up to 50 meV left. The size correction (after Kumagai and Oba) uses a static permittivity of 3.1 to 3.6 by axis.", "The remaining notes are on the crystal's structure and ground state.", "In a crystal of molecules, the gap in r²SCAN+rVV10 was typically 35 to 45% narrower than by G₀W₀ in our tests."], "caution": "Some of these results are doubtful; see the notes after them.", "values": {"stable_charges": null, "transition_levels": null, "formation_energy_with_fermi_level_at_valence_band_top_eV": null, "formation_energy_with_fermi_level_in_mid_gap_eV": null}, "structure": {"cell": {"a": 18.17, "b": 10.844, "c": 13.141, "beta": 127.4}, "sites": [["Al", "8f", 0.1364, 0.1983, 0.2145], ["C", "8f", 0.0261, 0.1825, 0.7267], ["C", "8f", 0.0281, 0.4059, 0.7307], ["C", "8f", 0.0481, 0.0659, 0.6894], ["C", "8f", 0.0541, 0.2946, 0.7086], ["C", "8f", 0.1721, 0.5109, 0.0601], ["C", "8f", 0.2415, 0.0659, 0.8824], ["H", "8f", 0.0116, 0.0043, 0.8645], ["H", "8f", 0.0505, 0.5077, 0.216], ["H", "8f", 0.0711, 0.0855, 0.6313], ["H", "8f", 0.0952, 0.2941, 0.674], ["H", "8f", 0.1137, 0.4485, 0.0235], ["H", "8f", 0.1783, 0.4296, 0.6319], ["H", "8f", 0.1562, 0.5674, 0.9805], ["H", "8f", 0.2485, 0.1299, 0.9518], ["H", "8f", 0.224, 0.1174, 0.7992], ["S", "8f", 0.1393, 0.0273, 0.3265], ["Cl", "8f", 0.0052, 0.2511, 0.3969], ["Cl", "8f", 0.1742, 0.1346, 0.099], ["Cl", "8f", 0.2298, 0.329, 0.3543]], "relaxed_in": "r²SCAN+rVV10", "starting_structure": "a measured one from the Crystallography Open Database"}, "ground_state": {"method": "r²SCAN+rVV10", "program": "our DFT code", "energy_above_hull_meV_per_atom": 57, "magnetic_order": "none"}, "notes_on_the_results": {"notes": ["The band edges are HSE06's, by our DFT code, 5.2 eV apart. Aligned by the mean electrostatic potential, HSE06's valence-band top lies 0.38 eV below r²SCAN+rVV10's, and its conduction-band bottom 0.38 eV above r²SCAN+rVV10's, whose gap is 4.44 eV with the supercell's settings. Unless it is said below, a deep level stays put while those edges move, so its depth changes by that edge's shift.", "The defect's levels aren't settled, since at a charge of +1 the whole cell rearranged. Started from the same rearrangement, the perfect supercell gains nothing that matters in PBEsol, so the rearrangement is the defect's own, and reaches too far for this cell.", "The study goes on without counting those runs of the defect, so none of the numbers below is settled. As the Fermi level rises through the gap, the defect's charge goes from +1 to 0, then −1. (+1/0) lies 0.86 eV above the valence-band top and 4.33 eV below the conduction-band bottom. (0/−1) lies 3.49 eV above the valence-band top and 1.71 eV below the conduction-band bottom. A missing state could only deepen the acceptor level.", "At a charge of −1, it has 1 Al at 1.65 Å and 1 H at 1.98 Å, where Cl had 1 Al at 2.12 Å, and 3 H atoms have moved 0.9 to 1.0 Å towards the defect's site. At a charge of 0, with one unpaired electron and 75% of the atoms' spin on one C, it has 1 H at 0.96 Å and 1 Al at 1.70 Å, where Cl had 1 Al at 2.12 Å, and one H atom has moved 2.0 Å towards the defect's site. At a charge of +1, it has 1 S at 1.57 Å and 1 Al at 1.72 Å, where Cl had 1 Al at 2.12 Å, and lies 2.2 Å off the site.", "Formation energy, not settled: 2.78 eV with the Fermi level in mid-gap (1.92 eV at the valence-band top and 1.07 eV at the conduction-band bottom), with chemical potentials, counted from the elements at 0 K, of −3.53 eV for O and −1.43 eV for Cl, in equilibrium with elemental C, solid AlCl₃ from the Materials Project, solid CH₄ from the Materials Project, solid Al₂S₃ from the Materials Project, solid AlC₂H₇SCl₄ and solid Al₂O₃ from the Materials Project. By these energies the crystal can't form from Cl₂ and H₂ at 1000 K and 1 bar (−1.20 eV for Cl and −0.71 eV for H), so, of the growths that its competing phases allow, the one that needs the least of those gases is taken, whether or not it is the best. These energies put the crystal 57 meV per atom above its competing phases of other formulas, so it is taken as level with them, which narrows the chemical potentials' range or fixes them.", "At a charge of −1 the defect can capture a hole from the valence-band top, which frees 3.49 eV. Its luminescence isn't settled, since its levels aren't, so these numbers are only for information. The atoms then move, by 5.4 amu^½ Å in mass-weighted distance, and give 1.68 eV to phonons, so the emission peaks at 1.81 eV. Of that relaxation, 0.16 eV is the correction for the cell's size, mostly for the ions' polarisation beyond it. The motion and its forces are only those within the cell. By the forces that set off that motion, the phonons' mean energy is 43 meV, and so the Huang–Rhys factor is 39. That makes the band 0.63 eV wide at half its height in the cold, and 0.77 eV at 300 K. The two states' parabolas cross 0.48 eV up, which is the classical barrier to capture without light. Any error in HSE06's gap passes into these energies.", "At a charge of +1 at least one starting structure didn't settle, or rearranged the whole cell, and is left out. It didn't settle on every site, so a lower one may have been missed.", "At a charge of +1 it has moved so far that it is really an interstitial beside a vacancy. Only the nearest neighbours are listed, so longer bonds may be left out.", "The remaining notes are on the crystal's structure and ground state.", "The crystal's relaxation moved far from the starting structure.", "Its volume ends 8% smaller than in the measured structure from which it began. The calculation leaves out thermal and zero-point expansion."]}, "run_times": {"this_property": ["Our DFT code, r²SCAN single point, 2 runs (80 atoms): 9 s (16 k-points) and 35 s (45 k-points) on 16 vCPUs.", "Our DFT code, r²SCAN single point with band energies, 4 runs (80 atoms): from 20 s (3×3×3 k-mesh, bands at 4 k-points) to 49 s (16 k-points, bands at 48 k-points) on 16 vCPUs (Intel Xeon), summing to 2.1 min.", "Our DFT code, HSE06 single point with band energies (80 atoms, 9 k-points, bands at 3 k-points): 4.8 min on 32 vCPUs (Intel Xeon).", "Our DFT code, r²SCAN DFPT Γ-point phonons, permittivity and Born charges with their ground state (80 atoms, 16 k-points, further k-points of its own for the field's response): 2.6 min on 16 vCPUs (AMD EPYC).", "pydefect, finite-size charge corrections, 16 runs: 2 to 3 s each on 4 vCPUs (AMD EPYC), summing to 44 s.", "Its runs, timed or not, include those on the perfect crystal, and any on an element, but not those behind its hull of competing phases."]}}